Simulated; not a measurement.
{"material": "amorphous Mg₀.₇Al₀.₃O₁.₁₅ on GaSb", "family": "amorphous insulators on silicon, germanium and other cubic channels", "design": {"channel": "GaSb", "host": "Mg", "guest": "Al", "share": 0.3, "nitrogen": 0}, "what": "one cell of amorphous Mg₀.₇Al₀.₃O₁.₁₅", "formula": "Al18Mg42O69", "method": "Quenched from the melt with the learned potential PET-MAD, which also gave the vibrations, and relaxed with its cell in r²SCAN (our DFT code). The gap with vibrations is from one snapshot, so its difference from the gap at rest is noisy. A gap is at Γ. It passes over one filled level for every 20 anions, and up to as many empty ones that are spread over fewer than ten atoms. The optical permittivity is from r²SCAN in VASP.", "check_against_measurements": {"summary": "This method failed its check, against internal photoemission from one group on 12 channels and photoemission from seven groups on silicon. Between channels, a change in the insulator's conduction edge over the channel's valence edge was 0.68 eV off (root mean square), where 0.5 was allowed and predicting no change gives 0.70. A change of insulator was 0.69 eV off for electrons, against 0.64, and 0.87 for holes, against 0.92. Without silica, both were about twice as far off as predicting no change. Against internal photoemission, the conduction edges of insulators other than silica lay 0.5 eV too low on silicon, on average, and 0.5 eV too high on germanium. Barriers for holes were 0.7 eV too high on average, and Al₂O₃'s and HfO₂'s on silicon 0.9 to 2.3 eV too high. Nine of the alloy channels weren't compared, SiGe among them. The channel's gap, which the barrier for electrons subtracts, is unchecked, as are the density, the permittivity and the bonds.", "properties": {}}, "caveats": ["By our own rule, a cell is partly crystallised if its cations' strongest Bragg peak is over half a perfect crystal's. Glassy ones have 0.15 to 0.4 of it, and some lie between.", "The hybrid's gaps of these glasses can miss those of real films by about 2 eV either way. Silica's is 9.9 eV against a measured 8.9 (Afanas'ev and Stesmans, 2000)."], "quench_ps": 15.0, "partly_crystallised": false, "density_g_cm3": 2.893, "optical_permittivity_zz": 2.737, "gap_ev": {"r2scan": 3.646, "hse06": 4.65, "dielectric_dependent_pbe0": 6.488, "dielectric_dependent_pbe0_with_vibrations": 6.457}, "cations": {"Al": {"anions_around": 4.111, "median_bond_angstrom": 1.776}, "Mg": {"anions_around": 4.667, "median_bond_angstrom": 2.026}}, "largest_force_left_ev_angstrom": 0.062, "structure_from_learned_potential": {"lattice_angstrom": [[11.436, 0.0, 0.0], [0.0, 11.436, 0.0], [0.0, 0.0, 11.436]], "sites_fractional": [["O", 0.3293, 0.1908, 0.3695], ["Mg", 0.3278, 0.5886, 0.3705], ["Mg", 0.3883, 0.473, 0.6245], ["O", 0.8394, 0.0549, 0.1196], ["O", 0.1654, 0.4462, 0.1446], ["Al", 0.8883, 0.3378, 0.4025], ["Mg", 0.7892, 0.1289, 0.4597], ["Al", 0.9931, 0.0997, 0.133], ["O", 0.4316, 0.5291, 0.7922], ["O", 0.2901, 0.7218, 0.8114], ["Mg", 0.868, 0.8703, 0.4981], ["Al", 0.0242, 0.1303, 0.5573], ["Mg", 0.7437, 0.7361, 0.7173], ["O", 0.3092, 0.8963, 0.6138], ["O", 0.9915, 0.2464, 0.0919], ["O", 0.7474, 0.3801, 0.6916], ["O", 0.9531, 0.8512, 0.8501], ["Mg", 0.7609, 0.9682, 0.2447], ["Mg", 0.4124, 0.7028, 0.0871], ["O", 0.658, 0.0587, 0.3509], ["Al", 0.072, 0.4618, 0.2675], ["O", 0.4466, 0.8366, 0.9354], ["O", 0.6239, 0.8699, 0.1998], ["O", 0.9267, 0.7058, 0.482], ["O", 0.2045, 0.4318, 0.7716], ["Mg", 0.5943, 0.2874, 0.6379], ["Mg", 0.9002, 0.9485, 0.9825], ["O", 0.8365, 0.068, 0.8438], ["Mg", 0.0372, 0.5026, 0.797], ["Mg", 0.6972, 0.0369, 0.7233], ["O", 0.1521, 0.5567, 0.3685], ["O", 0.8094, 0.566, 0.0105], ["O", 0.2051, 0.9315, 0.8527], ["Mg", 0.0477, 0.969, 0.3654], ["Mg", 0.9209, 0.3464, 0.6569], ["O", 0.8932, 0.6425, 0.7528], ["Mg", 0.5167, 0.9545, 0.3026], ["O", 0.3462, 0.9668, 0.2637], ["O", 0.8007, 0.8994, 0.6628], ["Al", 0.1704, 0.2807, 0.7591], ["Mg", 0.0685, 0.7049, 0.3663], ["O", 0.946, 0.3611, 0.825], ["Mg", 0.2697, 0.7302, 0.632], ["Mg", 0.2731, 0.2017, 0.5406], ["O", 0.5139, 0.0051, 0.7334], ["O", 0.1295, 0.2328, 0.8963], ["O", 0.0309, 0.6894, 0.1927], ["Mg", 0.6441, 0.2095, 0.27], ["Mg", 0.1011, 0.7754, 0.8104], ["Mg", 0.6102, 0.7061, 0.2425], ["O", 0.677, 0.14, 0.5908], ["Al", 0.4882, 0.4106, 0.8712], ["Mg", 0.1981, 0.0818, 0.948], ["Al", 0.3957, 0.3254, 0.388], ["O", 0.0403, 0.0372, 0.0033], ["Al", 0.9756, 0.6446, 0.6193], ["O", 0.7146, 0.6331, 0.5859], ["O", 0.9293, 0.0252, 0.4753], ["Mg", 0.2504, 0.1142, 0.2436], ["O", 0.8099, 0.2427, 0.3095], ["O", 0.1011, 0.2663, 0.6191], ["O", 0.2653, 0.1815, 0.0904], ["O", 0.4439, 0.1901, 0.5971], ["Mg", 0.1449, 0.2994, 0.0549], ["O", 0.1016, 0.7287, 0.6468], ["Mg", 0.9072, 0.6926, 0.9235], ["O", 0.5068, 0.2813, 0.7922], ["Al", 0.9142, 0.9641, 0.7546], ["Al", 0.2747, 0.8342, 0.2317], ["O", 0.0097, 0.4948, 0.6137], ["Mg", 0.5429, 0.1208, 0.4789], ["Al", 0.2911, 0.8312, 0.9251], ["O", 0.6412, 0.9786, 0.9428], ["O", 0.0387, 0.3594, 0.3779], ["Mg", 0.6189, 0.3477, 0.0569], ["O", 0.0799, 0.6297, 0.9148], ["O", 0.5828, 0.1858, 0.113], ["O", 0.0254, 0.0432, 0.6902], ["O", 0.7854, 0.4501, 0.4507], ["O", 0.4067, 0.0922, 0.9058], ["O", 0.8385, 0.8055, 0.057], ["O", 0.7887, 0.6602, 0.2461], ["O", 0.3145, 0.5822, 0.0265], ["O", 0.904, 0.2404, 0.5259], ["O", 0.6281, 0.4605, 0.9155], ["Mg", 0.3426, 0.45, 0.1301], ["Mg", 0.2719, 0.5588, 0.864], ["O", 0.0855, 0.0734, 0.2473], ["Mg", 0.7144, 0.1185, 0.011], ["Mg", 0.1312, 0.4215, 0.5105], ["Mg", 0.9547, 0.2093, 0.9159], ["O", 0.254, 0.807, 0.0757], ["O", 0.5284, 0.7757, 0.6575], ["O", 0.3759, 0.7174, 0.256], ["Mg", 0.1486, 0.6273, 0.0758], ["Mg", 0.4255, 0.1947, 0.0419], ["O", 0.5488, 0.2869, 0.3883], ["O", 0.1631, 0.0631, 0.5044], ["O", 0.5559, 0.4545, 0.5714], ["O", 0.3043, 0.3772, 0.5076], ["O", 0.6019, 0.619, 0.3817], ["Mg", 0.7799, 0.6244, 0.4197], ["O", 0.6873, 0.4313, 0.1894], ["Mg", 0.2923, 0.9557, 0.445], ["Mg", 0.54, 0.6478, 0.538], ["Al", 0.5014, 0.9739, 0.8891], ["Al", 0.803, 0.5319, 0.163], ["O", 0.7715, 0.2804, 0.9945], ["O", 0.5807, 0.6639, 0.0786], ["Mg", 0.5949, 0.4512, 0.3448], ["O", 0.4752, 0.9577, 0.4718], ["Al", 0.8963, 0.7626, 0.194], ["O", 0.1732, 0.8419, 0.3536], ["Al", 0.4635, 0.907, 0.6163], ["Al", 0.4228, 0.1548, 0.7494], ["Mg", 0.4824, 0.7033, 0.806], ["Al", 0.7076, 0.4806, 0.5861], ["O", 0.2687, 0.1596, 0.7265], ["O", 0.3645, 0.624, 0.5379], ["O", 0.8938, 0.8704, 0.3061], ["O", 0.6569, 0.7129, 0.8659], ["O", 0.4073, 0.4486, 0.2917], ["Al", 0.6641, 0.5994, 0.967], ["O", 0.4423, 0.3657, 0.0134], ["Mg", 0.7834, 0.3932, 0.8634], ["O", 0.9237, 0.4567, 0.2135], ["Mg", 0.6586, 0.8296, 0.0296], ["Mg", 0.8511, 0.306, 0.1526], ["Mg", 0.1932, 0.0017, 0.6892]]}, "structure_after_r2scan": {"lattice_angstrom": [[11.227, 0.167, 0.055], [0.167, 11.744, -0.134], [0.055, -0.134, 11.367]], "sites_fractional": [["O", 0.335, 0.1955, 0.3661], ["Mg", 0.3306, 0.588, 0.3722], ["Mg", 0.3839, 0.4742, 0.6287], ["O", 0.8366, 0.0547, 0.1218], ["O", 0.1659, 0.4418, 0.1466], ["Al", 0.89, 0.3326, 0.402], ["Mg", 0.7939, 0.1278, 0.4516], ["Al", 0.9886, 0.1036, 0.1328], ["O", 0.431, 0.5342, 0.7964], ["O", 0.2847, 0.7263, 0.8176], ["Mg", 0.8701, 0.8698, 0.4964], ["Al", 0.0266, 0.126, 0.5576], ["Mg", 0.7394, 0.7379, 0.7138], ["O", 0.3101, 0.8942, 0.6159], ["O", 0.992, 0.2475, 0.1015], ["O", 0.7502, 0.3762, 0.6857], ["O", 0.9556, 0.8539, 0.8514], ["Mg", 0.7552, 0.962, 0.2359], ["Mg", 0.4024, 0.6975, 0.0889], ["O", 0.6557, 0.0589, 0.3446], ["Al", 0.0725, 0.4593, 0.2717], ["O", 0.4512, 0.8438, 0.925], ["O", 0.6182, 0.8627, 0.2034], ["O", 0.924, 0.7043, 0.4809], ["O", 0.2067, 0.4328, 0.7705], ["Mg", 0.595, 0.2887, 0.6292], ["Mg", 0.8981, 0.949, 0.9855], ["O", 0.8259, 0.0655, 0.8404], ["Mg", 0.0306, 0.503, 0.796], ["Mg", 0.7005, 0.0396, 0.7107], ["O", 0.1516, 0.5541, 0.3699], ["O", 0.8116, 0.5717, 0.0112], ["O", 0.2137, 0.9437, 0.8556], ["Mg", 0.0393, 0.9613, 0.3526], ["Mg", 0.9281, 0.3432, 0.653], ["O", 0.8938, 0.6487, 0.7526], ["Mg", 0.5148, 0.9545, 0.3052], ["O", 0.3423, 0.9634, 0.2735], ["O", 0.803, 0.8973, 0.6605], ["Al", 0.1705, 0.2855, 0.7627], ["Mg", 0.0692, 0.702, 0.3667], ["O", 0.9487, 0.3604, 0.823], ["Mg", 0.2715, 0.7339, 0.633], ["Mg", 0.2753, 0.2042, 0.5403], ["O", 0.5219, 0.0037, 0.7304], ["O", 0.1331, 0.2399, 0.9016], ["O", 0.0305, 0.689, 0.1938], ["Mg", 0.6448, 0.2053, 0.2678], ["Mg", 0.0994, 0.7663, 0.81], ["Mg", 0.5972, 0.704, 0.2453], ["O", 0.6814, 0.1414, 0.5836], ["Al", 0.487, 0.4145, 0.8706], ["Mg", 0.198, 0.0883, 0.9494], ["Al", 0.3984, 0.327, 0.3876], ["O", 0.032, 0.0509, 0.9937], ["Al", 0.9743, 0.643, 0.6168], ["O", 0.7152, 0.6258, 0.588], ["O", 0.9328, 0.0214, 0.4759], ["Mg", 0.25, 0.1118, 0.2484], ["O", 0.8112, 0.2431, 0.3058], ["O", 0.1003, 0.2663, 0.6224], ["O", 0.2668, 0.1763, 0.0945], ["O", 0.4459, 0.1898, 0.5973], ["Mg", 0.1471, 0.2965, 0.0628], ["O", 0.1023, 0.7221, 0.644], ["Mg", 0.9008, 0.6974, 0.9226], ["O", 0.5083, 0.2881, 0.7882], ["Al", 0.9152, 0.9637, 0.7557], ["Al", 0.2747, 0.8346, 0.2348], ["O", 0.0061, 0.4947, 0.6126], ["Mg", 0.5435, 0.1178, 0.4777], ["Al", 0.2938, 0.8408, 0.9262], ["O", 0.6419, 0.9752, 0.957], ["O", 0.0416, 0.3585, 0.3781], ["Mg", 0.6198, 0.3489, 0.0551], ["O", 0.0774, 0.6262, 0.9136], ["O", 0.5858, 0.1937, 0.1101], ["O", 0.0249, 0.0443, 0.6918], ["O", 0.7852, 0.447, 0.4466], ["O", 0.4183, 0.1016, 0.9027], ["O", 0.8373, 0.8085, 0.0596], ["O", 0.785, 0.662, 0.247], ["O", 0.306, 0.5803, 0.0313], ["O", 0.908, 0.2358, 0.5207], ["O", 0.6293, 0.4601, 0.9167], ["Mg", 0.3432, 0.4522, 0.1313], ["Mg", 0.2652, 0.5644, 0.8655], ["O", 0.0847, 0.0652, 0.242], ["Mg", 0.7165, 0.1189, 0.0044], ["Mg", 0.1329, 0.4225, 0.5113], ["Mg", 0.956, 0.2125, 0.9204], ["O", 0.2639, 0.8166, 0.0773], ["O", 0.5304, 0.7734, 0.6576], ["O", 0.3751, 0.716, 0.26], ["Mg", 0.1353, 0.6093, 0.0768], ["Mg", 0.4267, 0.2, 0.042], ["O", 0.5543, 0.2893, 0.3902], ["O", 0.1712, 0.0678, 0.5068], ["O", 0.5549, 0.4553, 0.5723], ["O", 0.3054, 0.3768, 0.5102], ["O", 0.5979, 0.6143, 0.3817], ["Mg", 0.7782, 0.6205, 0.4197], ["O", 0.6919, 0.4346, 0.1843], ["Mg", 0.2901, 0.9511, 0.4497], ["Mg", 0.5383, 0.6405, 0.5415], ["Al", 0.5074, 0.9777, 0.8874], ["Al", 0.8041, 0.5362, 0.1619], ["O", 0.7764, 0.2771, 0.9891], ["O", 0.5735, 0.6624, 0.0766], ["Mg", 0.601, 0.4484, 0.3456], ["O", 0.4802, 0.9567, 0.4759], ["Al", 0.892, 0.7604, 0.1957], ["O", 0.1687, 0.8388, 0.3558], ["Al", 0.4674, 0.9048, 0.6183], ["Al", 0.427, 0.1611, 0.7505], ["Mg", 0.4831, 0.7056, 0.8077], ["Al", 0.709, 0.4779, 0.5859], ["O", 0.2704, 0.1635, 0.7299], ["O", 0.3619, 0.6207, 0.5415], ["O", 0.8882, 0.869, 0.3072], ["O", 0.6588, 0.7089, 0.8668], ["O", 0.4084, 0.447, 0.2928], ["Al", 0.6637, 0.5974, 0.9654], ["O", 0.4404, 0.3668, 0.0114], ["Mg", 0.7803, 0.3831, 0.8567], ["O", 0.9262, 0.4612, 0.213], ["Mg", 0.6495, 0.8254, 0.0301], ["Mg", 0.8472, 0.3154, 0.1527], ["Mg", 0.1983, 0.0087, 0.6948]]}, "run_times": ["r²SCAN and HSE06 on the channel's crystal in our DFT code (8 atoms): 64 s on 16 vCPUs (AMD EPYC).", "melt, quench and vibrations of the glass with PET-MAD, 6 runs (129 atoms): 3,215 to 3,412 s each on 4 vCPUs (AMD EPYC).", "r²SCAN relaxation of the glass in our DFT code, 6 runs (129 atoms): 93 to 545 s each on 16 vCPUs (AMD EPYC, Intel Xeon).", "levels of the glass in our DFT code, once with HSE06 and twice with dielectric-dependent PBE0, 6 runs (129 atoms): 276 to 616 s each on 16 vCPUs (AMD EPYC, Intel Xeon).", "melt and quench of the insulator on the channel with PET-MAD, 10 runs (300 atoms): 739 to 4,702 s each on 16 vCPUs (AMD EPYC, Intel Xeon).", "r²SCAN relaxation of the stack in our DFT code, 10 runs (300 atoms): 283 to 785 s each on 16 vCPUs (AMD EPYC, Intel Xeon)."]}